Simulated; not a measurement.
{"formula": "Ba5Sb2OS", "space_group": "P4/mmm", "property": "band gap", "method": {"name": "HSE06, without phonons or spin–orbit coupling, but for the values that name the coupling", "program": "dft", "known_error": "In our tests on 150 semiconductors to which it gave 1 to 4 eV, HSE06 missed the measured gap by 0.3 eV on average, and was up to about 1 eV too narrow in ionic ones."}, "notes": ["The change that spin–orbit coupling makes to the gap is from HSE06 made self-consistent with it.", "In our tests on 16 gaps under 4 eV, HSE06 with the coupling was 0.2 eV narrower than measured on average, and it can be 1 eV narrower in an ionic crystal."], "values": {"band_gap_eV": 1.15, "gap_type": "direct", "valence_top_at": "Γ", "conduction_bottom_at": "Γ", "least_direct_gap_eV": 1.15, "band_gap_with_spin_orbit_eV": 0.94, "least_direct_gap_with_spin_orbit_eV": 0.94}, "structure": {"cell": {"a": 5.138, "c": 12.299}, "sites": [["Ba", "1a", 0, 0, 0], ["Ba", "2e", 0, 0.5, 0.5], ["Ba", "2h", 0.5, 0.5, 0.2454], ["Sb", "2g", 0, 0, 0.2904], ["O", "1d", 0.5, 0.5, 0.5], ["S", "1c", 0.5, 0.5, 0]], "relaxed_in": "r²SCAN+rVV10", "starting_structure": "a calculated one from the Alexandria database"}, "ground_state": {"method": "r²SCAN+rVV10", "program": "dft", "energy_above_hull_meV_per_atom": 69, "band_gap_eV": 0.85, "band_gap_with_spin_orbit_eV": 0.67, "magnetic_order": "none"}, "run_times": {"this_property": ["HSE06 single point with band energies (9 atoms, 64 k-points, bands at 2 k-points): 25 s on 16 vCPUs (AMD EPYC).", "HSE06 single point (9 atoms, 16 k-points): 7 s on 16 vCPUs (AMD EPYC).", "HSE06+SOC single point (9 atoms, 16 k-points): 45 s on 16 vCPUs (AMD EPYC).", "Together these used 21 vCPU-minutes."]}}